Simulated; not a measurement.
{"formula": "RbCu2VS4", "space_group": "Ama2", "property": "point defect", "of": {"defect": "V on Cu's site", "site": ["Cu", "4b", 0.25, 0.396, 0.2464]}, "method": {"name": "HSE06 supercell at one k-point, with the atoms held where r²SCAN left them after a search in PBEsol, and corrected for its size", "program": "VASP 6.6.1, with our DFT code for the band gap and the permittivities, and pydefect 0.10.1 for the correction"}, "notes": ["VASP then ran HSE06 on five of the defect's structures and on the perfect cell, with the atoms held. Those are the states that were stable in r²SCAN or might become so, with any other spin that lay lowest in PBEsol but that neither of the two could hold, and the hybrid hasn't tested any other charge. The valence-band top is the perfect cell's highest level, moved by r²SCAN's step from its k-point to the true top, and the gap of 2.1 eV is HSE06's by our DFT code.", "Where V has a partly filled d or f shell, its levels are less sure, since its structures and spins come from semilocal functionals, and a hybrid too can misplace such a shell.", "Only the nearest neighbours are listed, so longer bonds may be left out.", "The remaining notes are on the crystal's structure and ground state.", "r²SCAN puts Cu's and Ag's filled d levels too high, so such a compound's gap is typically 0.6 to 1.1 eV too narrow, and can close."], "caution": "Some of these results are doubtful; see the notes after them.", "values": {"host_band_gap_eV": 2.15, "stable_charges": [1, 0, -1, -2], "transition_levels": [{"charges": "+1/0", "above_valence_band_eV": 0.91, "below_conduction_band_eV": 1.24}, {"charges": "0/-1", "above_valence_band_eV": 1.33, "below_conduction_band_eV": 0.82}, {"charges": "-1/-2", "above_valence_band_eV": 1.75, "below_conduction_band_eV": 0.4}]}, "structure": {"cell": {"a": 7.404, "b": 18.397, "c": 5.391}, "sites": [["Rb", "4b", 0.25, 0.1826, 0], ["Cu", "4a", 0, 0, 0.2629], ["Cu", "4b", 0.25, 0.396, 0.2464], ["V", "4b", 0.25, 0.3934, 0.7468], ["S", "4b", 0.25, 0.2991, 0.5096], ["S", "4b", 0.25, 0.4927, 0.5137], ["S", "8c", 0.0095, 0.3942, 0.9814]], "relaxed_in": "r²SCAN", "starting_structure": "a measured one from the Crystallography Open Database"}, "ground_state": {"method": "r²SCAN", "program": "our DFT code", "energy_above_hull_meV_per_atom": 0, "magnetic_order": "none"}, "notes_on_the_results": {"notes": ["Charges from +4 to −2 were calculated, in a supercell of 64 atoms whose images lie 12.1 Å apart. There, at one mean-value k-point, away from Γ, VASP relaxed 39 defect structures with PBEsol, and then, with r²SCAN, the best at each charge that the defect held. A relaxation stops, often at its first step in the second functional, once it is predicted to gain under 4 meV more in the first or 8 meV in the second, and that gain is counted. One that runs out of steps may have up to 50 meV left. The size correction (after Kumagai and Oba) uses a static permittivity of 7.5 to 8.7 by axis. Of two sites it is on the one that is lowest at a charge of +4, by 0.39 eV in PBEsol. Its other charges were started only there, and on another site its levels may differ.", "As the Fermi level rises through the gap, the defect's charge goes from +1 to 0, then −1, then −2. (+1/0) lies 0.91 eV above the valence-band top and 1.24 eV below the conduction-band bottom. (0/−1) lies 1.33 eV above the valence-band top and 0.82 eV below the conduction-band bottom. (−1/−2) lies 1.75 eV above the valence-band top and 0.40 eV below the conduction-band bottom.", "Counting from the valence-band top, the study from r²SCAN's energies, in the same gap, has (+2/+1) at 0.01 eV; (+1/0) at 0.88 eV; (0/−1) at 1.79 eV.", "At a charge of +1, with three unpaired electrons and 51% of the atoms' spin on one V, it has 4 S at 2.26 to 2.30 Å and 2 V at 2.83 Å, where Cu had 4 S at 2.28 Å and 2 V at 2.70 Å. At a charge of 0, it has 4 S at 2.21 to 2.26 Å and 2 V at 2.74 Å, where Cu had 4 S at 2.28 Å and 2 V at 2.70 Å. At a charge of −1, with one unpaired electron and 58% of the atoms' spin on one V, it has 4 S at 2.25 to 2.29 Å and 2 V at 2.74 Å, where Cu had 4 S at 2.28 Å and 2 V at 2.70 Å. At a charge of −2, with two unpaired electrons and 66% of the atoms' spin on two V, it has 4 S at 2.22 to 2.26 Å and 2 V at 2.74 Å, where Cu had 4 S at 2.28 Å and 2 V at 2.70 Å.", "At a charge of −2, HSE06 leaves a force of 1.0 eV/Å, net of any in the perfect cell, on an atom, so that state might gain up to some tenths of an eV by relaxing.", "In r²SCAN another spin lay about as low at a charge of +1 and 0. The hybrid may not have been run with that spin, so such a charge may be more stable than it seems here."], "on_the_method": {"known_error": "This sort of defect wasn't checked systematically, but donors' levels deeper than 0.1 eV were 0.3 eV from measured ones on average, and anion vacancies' 0.5 eV."}}, "run_times": {"this_property": ["Our DFT code, r²SCAN single point (16 atoms, 36 k-points): 36 s on 4 vCPUs (Intel Xeon Platinum 8259CL).", "Our DFT code, HSE06 single point with band energies (16 atoms, 48 k-points, bands at 1 k-point): 4.1 min on 16 vCPUs (AMD EPYC).", "Our DFT code, r²SCAN single point with band energies (16 atoms, 48 k-points, bands at 4 k-points): 18 s on 4 vCPUs (AMD EPYC).", "Our DFT code, r²SCAN DFPT Γ-point phonons, permittivity and Born charges with their ground state (16 atoms, 72 k-points, further k-points of its own for the field's response): 4.0 min on 4 vCPUs (AMD EPYC 9R45).", "pydefect, finite-size charge corrections, 42 runs: 2 to 4 s each on 4 vCPUs (AMD EPYC), summing to 1.7 min.", "Its runs, timed or not, include those on the perfect crystal, and the semilocal search for the defect's structures."]}}